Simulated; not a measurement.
{"formula": "In3WO7", "space_group": "P1", "property": "magnetic ground state among collinear orders", "method": {"name": "r²SCAN+U (U = 3 eV on W)", "program": "dft", "known_error": "On oxides and halides with a U in our tests, it told rightly whether a magnet has a net moment or is an antiferromagnet in 158 of 184, missed measured ordered moments by 0.3 μB on average, and gave an order to 10 of 11 that really have none. Its competing phases and elements may have used any of our builds. Put on one zero, their energies agreed within 0.13 meV per atom in nine of ten, but about one magnetic run in fifty ended in another state."}, "notes": ["The moments are spins alone, and a site's is that within a sphere whose radius is about 0.4 of its atom's shortest bond. That holds only a third to three quarters of a 4d or 5d ion's spin.", "A label such as W1 counts that element's sites, in the structure's order.", "The values with spin–orbit coupling rest on a further run, with no atom moved and the spins started along c. All the others leave it out.", "The gap in r²SCAN+U may be too narrow, but a U on Mo or W can also open a gap in a crystal that is really a metal.", "The magnetic orders were compared without spin–orbit coupling, which is strong on W, and can change which is lowest.", "A U can give moments to a compound with one d electron that really has none, as it does the metal SrVO₃, and VO₂, whose ions really pair.", "With a U, an order of the d orbitals can distort a crystal far more than it really does."], "caution": "Some of these results are doubtful; see the notes after them.", "structure": {"cell": {"a": 6.184, "b": 6.353, "c": 7.195, "alpha": 89.95, "beta": 89.95, "gamma": 71.29}, "sites": [["In", "1a", 0, 0, 0], ["In", "1a", 0.0063, 0.9527, 0.5007], ["In", "1a", 0.4748, 0.4747, 0.4954], ["In", "1a", 0.4873, 0.9997, 0.7533], ["In", "1a", 0.5186, 0.9523, 0.2532], ["In", "1a", 0.533, 0.4777, 0.9956], ["W", "1a", 0.0085, 0.4732, 0.2528], ["W", "1a", 0.9991, 0.4798, 0.7546], ["O", "1a", 0.0575, 0.5689, 0.504], ["O", "1a", 0.0982, 0.1348, 0.7257], ["O", "1a", 0.1148, 0.1471, 0.2858], ["O", "1a", 0.3088, 0.4659, 0.2163], ["O", "1a", 0.3187, 0.4138, 0.7788], ["O", "1a", 0.3815, 0.822, 0.5091], ["O", "1a", 0.3844, 0.833, 0.9956], ["O", "1a", 0.6211, 0.1199, 0.4961], ["O", "1a", 0.6229, 0.1298, 0.0088], ["O", "1a", 0.6873, 0.5438, 0.2772], ["O", "1a", 0.6984, 0.4889, 0.7163], ["O", "1a", 0.8934, 0.8081, 0.7832], ["O", "1a", 0.9102, 0.8202, 0.2273], ["O", "1a", 0.9484, 0.3756, 0.0044]], "relaxed_in": "r²SCAN+U (U = 3 eV on W)", "starting_structure": "a calculated one from the Alexandria database"}, "values": {"magnetic_order": "antiferromagnetic", "kind_of_order_is_decided_in_this_method": true, "net_moment_μB_per_formula_unit": 0.0, "site_moments_μB": {"W1": [0.38, -0.38], "W2": [0.38, -0.38]}, "with_spin_orbit": {"sizes_of_spin_moments_μB": {"W": 0.37}}, "without_it_on_the_same_k_points": {"sizes_of_spin_moments_μB": {"W": 0.38}}, "list_of_orders": [{"order": "the ground state's order (spins opposed in all of the W1–W2 pairs at 3.58 Å, none at 3.61 Å, none of the W1–W1 pairs at 6.18 Å and all at 6.35 Å)", "energy_meV_per_magnetic_atom": -7.0}, {"order": "spins opposed in all of the W1–W2 pairs at 3.58 Å, none at 3.61 Å, all of the W1–W1 pairs at 6.18 Å and none at 6.35 Å", "energy_meV_per_magnetic_atom": -6.5}, {"order": "spins opposed in none of the W1–W2 pairs at 3.58 Å, none at 3.61 Å, none of the W1–W1 pairs at 6.18 Å and all at 6.35 Å", "energy_meV_per_magnetic_atom": -2.3}, {"order": "parallel spins", "energy_meV_per_magnetic_atom": 0}]}, "ground_state": {"method": "r²SCAN+U", "program": "dft", "energy_above_hull_meV_per_atom": 81}, "notes_on_the_results": {"notes": ["By their coarse meshes of k-points, the list's energies can be several meV off.", "The crystal's structure is within 0.1 Å of space group P2_1.", "The crystal's relaxation began in space group C222_1 with 22 atoms in the primitive cell, and didn't keep that symmetry.", "Spins are opposed in all of the W1–W2 pairs at 3.58 Å and in none at 3.61 Å. The spins form (0 1 −1) layers 2.3 Å apart, two up and two down.", "This is the lowest state found from 25 collinear starts. The list's distances and energies, per W, are from rougher runs with fewer k-points, on one structure close to the final one. With the two compared states relaxed and with the full k-points, this state lies 1.8 meV per W below parallel spins. The list leaves out further states, from −1.1 up.", "Parallel spins gain 287 meV per W by a distortion that changes the crystal's symmetry, to which an opposed order led, and the comparison allows for that.", "The electrons with a U may settle in several states, and this is the lowest that a search found in this cell. The orbitals with a U have less symmetry than the starting structure, and the atoms were free to follow."]}}